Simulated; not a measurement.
{"fragment": "Al(CH2CHCH2)", "formula": "AlC3H5", "face": "NiAl(110)", "about": "Part of a network of reactions for the thermal atomic layer deposition of NiAl on itself. The slab was cut from the crystal at rev-vdW-DF2's lattice (a = 2.881 Å), and is 6.2 Å thick, with its lowest 50% of atoms held and Al and Ni outermost. In rev-vdW-DF2 it had the lowest surface energy of 8 endings of 5 low-index faces that aren't polar, each in its smallest cell, at chemical potentials midway between those of the film's equilibria with its two neighbouring solids. In rev-vdW-DF2's tests of this slab with Cl, CO and an adatom, a finer k-mesh than the energies' moved an energy of adsorption by up to 0.02 eV (1.2%), a wider cell (where the site was the same) by 0.01 eV (1.1%), and more held layers by 0.04 eV (2.9%), where the percentages are of those energies' mean size.", "method": "Plane-wave PAW DFT. rev-vdW-DF2 made the structures and vibrations, from starts that learned potentials proposed, and r²SCAN+rVV10, optB88-vdW and RPBE are single points on those structures. optB88-vdW is close kin to rev-vdW-DF2, so their agreement shows little, and RPBE has no dispersion, so it binds large fragments too weakly. A star marks what is adsorbed. Each fragment is alone in its cell on a clean face, where a film that grows is crowded and rough. Energies are electronic, with no zero-point energy unless they say so. The slab is Al32Ni32, with its lowest 32 atoms held, in a cell of 0.94 nm² by 22.5 Å, with a dipole correction. Its k-mesh is 2×2 shifted for structures and 3×3 for energies, which are extrapolated from a Gaussian smearing of 0.2 eV. Each energy had a search for lower electronic states. rev-vdW-DF2's also tested for a magnet, and the other methods have spin only where it found one. Free molecules and solids were relaxed in rev-vdW-DF2 too, in cells and meshes of their own, and each method has one cutoff for them and the slab. Atoms count as bonded within 1.22 times the sum of their covalent radii plus 0.1 Å, and hollows of different stacking aren't told apart. Wavenumbers are with the slab held still, so by the reduced mass the stretch of a bond to one of its atoms is too low, by up to about half where that atom is much the lighter.", "search": "The learned potential PET-MAD relaxed 112 starts, which were made by docking it at random sites. It then tried 64 changes to the lowest. Another learned potential relaxed 144 more starts. DFT relaxed 4 of the proposed structures.", "known_errors": ["Against 9 binding energies of H, O and small molecules on Ru, Rh and Ir, derived from measurements, the mean absolute error was 0.33 eV (29% of the mean size) in rev-vdW-DF2, 0.49 (43%) in r²SCAN+rVV10, 0.33 (29%) in optB88-vdW and 0.29 (25%) in RPBE. In rev-vdW-DF2, all of them were too strong. RPBE's error is mostly that of NH₃ and two alkanes, which it binds too weakly or not at all. In rev-vdW-DF2, 7 differences between them of over 0.2 eV (0.61 on average) were 25% off, and 100% had the right sign. So rev-vdW-DF2 missed our pass mark (0.2 eV and 25%, with differences under 50% off and 85% right in sign). Trends between faces are barely tested. No measured case had a halogen, a precursor or a large ligand, or was on Mo or a compound.", "In all 26 whole reactions that were checked against tabulated enthalpies (of metal halides, carbonyls and RuO₄), all four methods put the way from the gaseous precursor to the film too far uphill, by a mean 1.6 to 1.9 eV a molecule (47% to 57% of the mean size). Their spread doesn't show this error, and how it's shared among the steps is unknown.", "A random 75 early fragments were searched again, about three times as hard and from another seed. In rev-vdW-DF2 that found a state over 0.1 eV lower (3% of a mean formation energy) in 6 of them, by at most 0.8 eV. The larger ones among them had had about 50 to 65 starts on PET-MAD, where later ones have 112."], "formation_energy_eV": {"reaction": "Al(solid) + 3 CH4(g) → Al(CH2CHCH2)* + 3.5 H2(g)", "rev-vdW-DF2": 2.32, "r²SCAN+rVV10": 2.55, "optB88-vdW": 2.19, "RPBE": 3.09, "range": "0.90 eV, 35% of their mean size (0.36 eV without RPBE)", "signs": "agree"}, "in_rev-vdW-DF2": {"bonded": "Al to 2 Al and 2 Ni", "bonds_to_the_slab_Å": {"Al1–Ni(s)": [2.35, 2.36], "Al1–Al(s)": [2.76, 2.83]}, "own_bonds_Å": {"Al1–C2": 1.99, "C2–H3": 1.1, "C2–H4": 1.1, "C2–C5": 1.48, "C5–H6": 1.1, "C5–C7": 1.35, "C7–H8": 1.09, "C7–H9": 1.09}, "bader_charge_e": 0.81, "bader_charges_e": {"Al1": 1.48, "C2": -0.63, "H3": 0.02, "H4": 0.02, "C5": -0.07, "H6": 0.02, "C7": -0.09, "H8": 0.02, "H9": 0.03}, "work_function_eV": {"clean": 4.89, "with_it": 4.36}, "d_band_centre_of_the_bonded_atoms_when_clean_eV": -1.53, "largest_move_of_a_slab_atom_Å": 0.11, "wavenumbers_cm-1": "31 55 81 81 147 161 216 262 404 567 643 694 861 917 958 973 993 1164 1280 1382 1412 1579 2972 3023 3037 3047 3132", "structure_Å": "Al1 0.00 0.00 1.77; C2 -0.35 0.27 3.71; H3 -0.89 -0.61 4.09; H4 0.56 0.45 4.30; C5 -1.21 1.47 3.55; H6 -0.70 2.44 3.58; C7 -2.52 1.46 3.24; H8 -3.10 0.53 3.19; H9 -3.07 2.39 3.08; Al(s) 1.69 -1.20 -0.05; Al(s) -1.79 1.26 -0.02; Ni(s) -0.87 -1.12 -0.11; Ni(s) 0.76 1.19 -0.12"}, "run_times": ["a search for a fragment's poses with the learned potential PET-MAD (73 atoms): 492 s on 16 vCPUs (AMD EPYC).", "relaxations with a learned potential, and not DFT (73 atoms): 17 s on one shared H100.", "rev-vdW-DF2 relaxation of a slab, 5 runs (64 to 73 atoms): 23 to 162 s each on 16 vCPUs (AMD EPYC).", "rev-vdW-DF2 single point on a slab, with a search for lower electronic states, 3 runs (64 to 73 atoms): 11 to 214 s each on 16 vCPUs (AMD EPYC).", "r²SCAN+rVV10 single point on a slab, with a search for lower electronic states, 2 runs (64 to 73 atoms): 71 to 118 s each on 16 vCPUs (AMD EPYC).", "optB88-vdW single point on a slab, with a search for lower electronic states, 2 runs (64 to 73 atoms): 18 to 31 s each on 16 vCPUs (AMD EPYC).", "RPBE single point on a slab, with a search for lower electronic states, 2 runs (64 to 73 atoms): 17 to 22 s each on 16 vCPUs (AMD EPYC).", "rev-vdW-DF2 force constants of an adsorbate by finite differences in the DFT code, 2 runs (73 atoms): 276 to 320 s each on 16 vCPUs (AMD EPYC)."]}